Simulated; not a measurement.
{"formula": "Mg2Hg", "space_group": "Pnma", "property": "relaxed structure and formation energy", "method": {"name": "r²SCAN", "program": "our DFT code", "known_error": "On alloys and other crystals with few anions or none in our tests, it missed measured formation enthalpies by 0.05 eV per atom and volumes by 1.5% on average. Its competing phases and elements may have used one too. Put on one zero, their energies agreed within 0.13 meV per atom in nine of ten, but about one magnetic run in fifty ended in another state."}, "notes": ["A learned potential took the relaxation's first steps, and DFT finished it. No distortion of lower symmetry was looked for, except any that an order of spins or orbitals brings, so the crystal may be unstable against one.", "The values with spin–orbit coupling rest on a further run, with no atom moved. All the others leave it out. In our tests on six compounds, our DFT code and VASP differed by 0.01 eV per atom on average in the coupling's effect on the formation energy.", "The hull is built from a list of measured and predicted phases of these elements, in the same method. Most of those were relaxed by a learned potential and then loosely by DFT, which in a few left the potential's cell as it was.", "The states at the Fermi level are averaged over about 0.1 eV.", "A label such as Mg1 counts that element's sites, in the structure's order.", "The formation energy is relative to hcp Mg and solid Hg."], "values": {"formation_energy_eV_per_atom": -0.226, "energy_above_hull_meV_per_atom": 0, "cohesive_energy_eV_per_atom": 1.52, "band_gap_eV": 0.0, "states_at_fermi_level_per_eV_per_atom": 0.34, "unenhanced_sommerfeld_coefficient_mJ_per_K2_per_mol_of_atoms": 0.8, "density_g_per_cm3": 6.6, "volume_Å3_per_atom": 20.9, "magnetic_order": "none", "formation_energy_with_spin_orbit_eV_per_atom": -0.274, "band_gap_with_spin_orbit_eV": 0.0, "states_at_fermi_level_with_spin_orbit_per_eV_per_atom": 0.34, "dimensions_of_bonding": 3, "is_polar": false, "nearest_neighbours_Å": {"Mg–Hg": 2.86}, "neighbours": {"Mg1": "5 Hg (2 at 2.92, 1 at 3.07 and 2 at 3.13 Å) and 8 Mg at 3.16 to 3.37 Å", "Mg2": "5 Hg (3 at 2.86, 1 at 2.89 and 1 at 3.38 Å) and 8 Mg at 3.16 to 3.37 Å", "Hg": "10 Mg at 2.86 to 3.38 Å"}, "shortest_distances_of_other_pairs_Å": {"Hg–Hg": 3.87}, "lowest_mixture_of_other_formulas": [{"formula": "Mg5Hg3", "space_group": "P6_3/mcm", "share_of_atoms": 0.533, "formation_energy_eV_per_atom": -0.227, "structure_is_from": "the Materials Project"}, {"formula": "Mg5Hg2", "space_group": "Ibam", "share_of_atoms": 0.467, "formation_energy_eV_per_atom": -0.197, "structure_is_from": "Alexandria"}], "energy_above_that_mixture_meV_per_atom": -12}, "measured": ["Measured at an unlisted temperature: a = 6.219 Å, b = 4.617 Å and c = 8.799 Å (Philips Journal of Research 39, 275, 1984; COD 1523434). The relaxed volume is 0.7% smaller. In the measured cell, the relaxed fractional coordinates put every atom within 0.09 Å of its measured place.", "Measured on HgMg2 (phase not stated): band gap 0 eV (a metal, no gap).", "Measured on Mg2Hg (phase not stated): formation enthalpy -79.9 kJ/mol (298 K, Knudsen effusion mass spectrometry).", "Measured: volume 21.05 Å³/atom (diffraction)."], "structure": {"cell": {"a": 6.181, "b": 4.605, "c": 8.812}, "sites": [["Mg", "4c", 0.0449, 0.25, 0.2088], ["Mg", "4c", 0.1765, 0.25, 0.5591], ["Hg", "4c", 0.2161, 0.25, 0.882]], "relaxed_in": "r²SCAN", "before_relaxation": {"source": "a measured one from the Crystallography Open Database", "space_group": "Pnma", "cell": {"a": 6.219, "b": 4.617, "c": 8.799}, "sites": [["Mg", "4c", 0.058, 0.25, 0.212], ["Mg", "4c", 0.184, 0.25, 0.555], ["Hg", "4c", 0.219, 0.25, 0.877]]}}, "notes_on_the_results": {"notes": ["Learned potentials relaxed some other structures of this formula and put them higher, and DFT didn't calculate them. The nearest are in space groups Cmcm and I4/mmm, and are estimated to lie about 60 and 85 meV per atom higher.", "The relaxed crystal is itself among the listed phases, one from the Materials Project, and the Materials Project or the COD lists a sample in its space group.", "No lower state came from starting with parallel spins."]}, "run_times": {"relaxation_and_ground_state": ["Our DFT code, r²SCAN single point, 4 runs (12 atoms): from 13 s (120 k-points, light settings) to 24 s (120 k-points, spin-polarised, light settings) on 4 vCPUs (AMD EPYC), summing to 74 s.", "Our DFT code, r²SCAN single point (12 atoms, 360 k-points): 11 s on 16 vCPUs (AMD EPYC).", "Our DFT code, r²SCAN relaxation, 2 runs (12 atoms): 14 s (144 k-points, 7 steps) and 15 s (360 k-points, 5 steps) on 16 vCPUs (AMD EPYC).", "Our DFT code, r²SCAN single point with band energies (12 atoms, 180 k-points, bands at 180 k-points): 11 s on 16 vCPUs (AMD EPYC).", "Our DFT code, r²SCAN single point with density of states (12 atoms, 108 k-points, 864-point k-mesh for the density of states): 13 s on 16 vCPUs (AMD EPYC).", "Our DFT code, r²SCAN+SOC single point with density of states (12 atoms, 108 k-points, 864-point k-mesh for the density of states): 40 s on 16 vCPUs (AMD EPYC).", "Together these used 33 vCPU-minutes."]}}